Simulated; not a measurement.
{"formula": "CdSe", "space_group": "P6_3/m", "property": "relaxed structure and formation energy", "method": {"name": "r²SCAN+rVV10", "program": "dft"}, "notes": ["A learned potential took the relaxation's first steps, and DFT finished it. No distortion of lower symmetry was looked for, except any that an order of spins or orbitals brings, so the crystal may be unstable against one.", "The hull is built from a list of measured and predicted phases of these elements, in the same method. Most of those were relaxed by a learned potential and then loosely by DFT, which in a few left the potential's cell as it was.", "The formation energy is relative to hcp Cd and trigonal Se.", "The gap in r²SCAN+rVV10 is typically 20 to 30% too narrow, by our tests."], "structure": {"cell": {"a": 10.439, "c": 4.421}, "sites": [["Cd", "6h", 0.0764, 0.4142, 0.25], ["Se", "6h", 0.0858, 0.6795, 0.25]], "relaxed_in": "r²SCAN+rVV10", "before_relaxation": {"source": "a calculated one from the Alexandria database", "space_group": "P6_3/m", "cell": {"a": 10.582, "c": 4.495}, "sites": [["Cd", "6h", 0.0778, 0.413, 0.25], ["Se", "6h", 0.084, 0.6768, 0.25]]}}, "values": {"formation_energy_eV_per_atom": -0.596, "energy_above_hull_meV_per_atom": 130, "cohesive_energy_eV_per_atom": 2.61, "band_gap_eV": 1.3, "gap_is_direct": true, "least_direct_gap_eV": 1.3, "density_g_per_cm3": 4.57, "volume_Å3_per_atom": 34.76, "magnetic_order": "none", "dimensions_of_bonding": 3, "is_polar": false, "nearest_neighbours_Å": {"Cd–Se": 2.59}, "neighbours": {"Cd": "4 Se (1 at 2.59, 2 at 2.66 and 1 at 2.72 Å) [CdSe₄, with angles of 94, 113, 116 and 120°]", "Se": "4 Cd (1 at 2.59, 2 at 2.66 and 1 at 2.72 Å)"}, "shortest_distances_of_other_pairs_Å": {"Cd–Cd": 3.67}, "lowest_mixture_of_other_formulas": [{"formula": "CdSe2", "space_group": "Pa-3", "share_of_atoms": 0.75, "formation_energy_eV_per_atom": -0.466, "structure_is_from": "the Materials Project"}, {"formula": "Cd", "share_of_atoms": 0.25}], "energy_above_that_mixture_meV_per_atom": -246}, "measured": ["Measured on CdSe (hexagonal (α)): band gap 1.7 eV (direct).", "Measured on CdSe (hexagonal, P63mc): band gap 1.7 eV.", "Measured on CdSe (hexagonal, P63mc): band gap 1.75 eV.", "Measured on CdSe (P63mc): band gap 1.8 eV (0 K).", "Measured on CdSe (phase not stated): band gap 1.74 eV (direct, approximate).", "Measured on CdSe (hexagonal, P63mc): band gap 1.74 eV.", "Measured on CdSe (P63mc): cohesive energy 2.46 eV per atom (Born-Haber cycle).", "Measured on CdSe (P63mc): cohesive energy 484 kJ/mol, or 2.51 eV per atom (heats of formation).", "Measured on CdSe (cadmoselite, wurtzite type, P63mc): density 5.66 g/cm³ (X-ray density).", "Measured on CdSe (wurtzite, P63mc): density 5.63 g/cm³.", "Measured on CdSe (hexagonal, P63mc): density 5.67 g/cm³.", "Measured on CdSe (α (hexagonal), P63mc): formation enthalpy -136 kJ/mol (298 K).", "Measured on CdSe (α, P63mc): formation enthalpy -143.1 kJ/mol (298 K).", "Measured on CdSe (hexagonal, P63mc): formation enthalpy -144.8 kJ/mol (298 K).", "Measured on CdSe (P63mc): volume 28.05 Å³/atom (diffraction)."], "notes_on_the_results": {"notes": ["Through its 4 Se, Cd shares edges with 2 Cd, and corners with 8 Cd (Cd–Se–Cd 113 to 121°).", "The crystal lies 130 meV per atom above another structure of this formula, a measured one (COD 9016056) in space group P6_3mc. That structure has a formation energy of −0.726 eV per atom and 28.4 Å³ per atom, and is listed with 4 atoms in its primitive cell. On its own mesh of k-points, that structure's gap is 1.1 eV in r²SCAN+rVV10.", "No moments survive from a start with parallel spins.", "The band gap is direct, at Γ."], "on_the_method": {"known_error": "On compounds with a large volume per atom in our tests, it missed measured formation enthalpies by 0.06 eV per atom and volumes by 1.7% on average. Its competing phases and elements may have used any of our builds. Put on one zero, their energies agreed within 0.13 meV per atom in nine of ten, but about one magnetic run in fifty ended in another state."}}, "run_times": {"relaxation_and_ground_state": ["The learned potential PET-MAD, first guess at the structure, which DFT may not use (12 atoms): 13 s on 4 vCPUs (AMD EPYC).", "r²SCAN+rVV10 single point, 2 runs (12 atoms): 18 s (144 k-points) and 26 s (45 k-points, spin-polarised) on 4 vCPUs (AMD EPYC).", "r²SCAN+rVV10 relaxation (12 atoms, 45 k-points, 7 steps): 13 s on 16 vCPUs (AMD EPYC).", "r²SCAN+rVV10 single point with band energies (12 atoms, 45 k-points, bands at 36 k-points): 9 s on 16 vCPUs (AMD EPYC).", "r²SCAN+rVV10 single point with band energies (12 atoms, 45 k-points, bands at 3 k-points): 15 s on 4 vCPUs (AMD EPYC).", "Together these used 11 vCPU-minutes."]}}